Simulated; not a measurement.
{"formula": "BaAlBO4", "space_group": "Cm", "property": "spin–orbit splittings at the band edges", "method": {"name": "r²SCAN with spin–orbit coupling", "program": "dft", "known_error": "In our tests on 11 semiconductors with no atom heavier than tellurium, r²SCAN's split-off energies were typically 5% under the measured ones (in Carrier and Wei, arXiv:cond-mat/0403409), while its gaps are usually too narrow, and its spin splittings have had only one test against measurement (Sakano et al., arXiv:1205.3005)."}, "notes": ["The bands, and so the gap, were made self-consistent with spin–orbit coupling, with no atom moved.", "Coordinates of k are in the reciprocal axes of the conventional cell.", "The remaining notes are on the crystal's structure and ground state.", "The gap in r²SCAN is typically 20 to 30% too narrow, by our tests."], "structure": {"cell": {"a": 8.806, "b": 5.204, "c": 5.036, "beta": 124.73}, "sites": [["Ba", "2a", 0, 0, 0], ["Al", "2a", 0.4825, 0, 0.4853], ["B", "2a", 0.7306, 0, 0.2335], ["O", "2a", 0.5665, 0, 0.2445], ["O", "2a", 0.6664, 0, 0.8917], ["O", "4b", 0.3439, 0.2695, 0.3984]], "relaxed_in": "r²SCAN", "starting_structure": "a calculated one, made by putting other elements into a structure from the Materials Project or the Crystallography Open Database and relaxing it with the learned potential PET-OMat"}, "values": {"r²SCAN_gap_without_the_coupling_eV": 4.93, "r²SCAN_gap_with_the_coupling_eV": 4.93, "valence_top_at": "zone-boundary point k = (0, 0, 0.5)", "conduction_bottom_at": "Γ", "valence_spin_splitting_meV": 0, "valence_spin_splitting_coefficient_α_eV_Å": "under 0.05", "conduction_spin_splitting_meV": 0, "conduction_spin_splitting_coefficient_α_eV_Å": "under 0.05"}, "ground_state": {"method": "r²SCAN", "program": "dft", "energy_above_hull_meV_per_atom": 26, "magnetic_order": "none"}, "notes_on_the_results": {"notes": ["Without the coupling, neither edge is a threefold level that lies clear of the other bands, so no split-off energy is given.", "Spins at the valence edge: the band's two branches lie within 1 meV of each other. Near the zone-boundary point k = (0, 0, 0.5) they have no splitting that is linear in k, or one with a coefficient under 0.05 eV Å. The fit gives about 0.011, which is too small to be resolved here.", "Spins at the conduction edge: the band's two branches lie within 1 meV of each other. Near Γ they have no splitting that is linear in k, or one with a coefficient under 0.05 eV Å. The fit gives about 0.031, which is too small to be resolved here."]}, "run_times": {"this_property": ["r²SCAN+SOC single point with band energies (7 atoms, 105 k-points, with a search for the band edges over many further k-points): 17 s on 16 vCPUs (AMD EPYC)."]}}